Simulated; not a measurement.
{"material": "amorphous Fe₇₇B₁₃Co₁₀", "nominal_atomic_percent": {"B": 13.0, "Co": 10.0, "Fe": 77.0}, "how_its_cells_were_made": "The learned potential PET-OMat-S 1.0 cooled 4 melts of about 100 atoms (starting temperature 2500 to 2800 K) at 70 to 78 K/ps, with its pressure corrected to DFT's, to 45% of their starting temperature, and then to 300 K in a few ps. VASP, in r²SCAN at one k-point, with collinear spin from a ferromagnetic start, then relaxed each glass's atoms and volume at 0 K. So fast a quench leaves more disorder than a real glass has, and the composition may really crystallise or unmix.", "cell": "Number 4 of 4. One cell's values scatter about the glass's.", "atoms_in_the_cell": {"B": 14, "Co": 10, "Fe": 79}, "structure": {"method": "A learned potential's quench, relaxed in r²SCAN by VASP.", "cubic_cell_side_angstrom": 10.436, "positions_angstrom": {"B": [[1.97, 8.41, 8.04], [3.48, 1.8, 6.7], [9.08, 3.47, 7.77], [8.66, 0.98, 4.83], [5.38, 8.79, 3.61], [2.16, 2.11, 5.63], [10.04, 10.1, 1.23], [6.29, 1.03, 2.75], [6.44, 7.82, 4.53], [2.75, 8.09, 1.56], [6.39, 4.88, 7.42], [9.52, 4.37, 1.98], [6.01, 2.25, 9.14], [1.36, 5.79, 9.88]], "Co": [[6.76, 1.54, 0.78], [6.28, 6.76, 8.38], [1.13, 9.41, 4.44], [10.24, 5.26, 8.3], [9.44, 8.67, 2.87], [5.77, 4.35, 9.37], [2.36, 7.21, 3.37], [4.4, 6.33, 9.88], [0.26, 7.26, 4.2], [5.57, 9.8, 1.8]], "Fe": [[5.01, 5.0, 1.36], [5.0, 0.51, 9.85], [6.25, 5.89, 3.31], [6.6, 1.89, 4.9], [1.94, 5.84, 5.43], [2.47, 8.2, 5.93], [0.99, 1.34, 1.25], [7.41, 4.2, 1.25], [7.3, 9.83, 4.06], [5.66, 3.18, 2.9], [7.45, 0.19, 6.41], [8.49, 7.18, 8.69], [4.04, 7.74, 7.74], [1.24, 9.38, 2.07], [10.23, 7.3, 6.59], [10.01, 5.09, 4.82], [0.82, 9.76, 7.02], [3.98, 2.49, 4.56], [7.58, 8.15, 6.47], [2.83, 3.32, 2.1], [9.41, 9.48, 5.39], [2.6, 1.88, 10.03], [0.36, 1.22, 5.38], [4.13, 2.78, 8.36], [8.0, 2.02, 3.04], [6.02, 9.16, 8.07], [6.16, 6.35, 5.98], [4.87, 8.53, 10.2], [2.55, 7.82, 9.96], [1.65, 1.56, 7.65], [5.11, 9.13, 5.82], [7.22, 0.66, 8.71], [10.41, 2.9, 3.19], [0.07, 2.46, 9.34], [8.05, 2.72, 9.51], [6.94, 6.53, 0.39], [3.26, 4.37, 10.08], [2.74, 5.89, 1.36], [1.78, 3.96, 8.47], [9.54, 5.62, 0.16], [4.13, 1.25, 2.01], [9.94, 0.52, 3.2], [7.95, 4.31, 3.82], [9.41, 1.28, 7.52], [8.33, 5.25, 6.57], [2.1, 6.29, 7.89], [8.88, 6.3, 2.35], [0.4, 3.48, 6.53], [3.76, 4.99, 3.67], [4.93, 0.39, 4.16], [4.88, 2.82, 0.45], [0.97, 5.22, 2.86], [0.92, 3.99, 0.64], [2.09, 1.16, 3.53], [0.91, 10.06, 9.56], [7.12, 8.02, 2.3], [4.66, 7.34, 2.04], [7.13, 9.12, 10.22], [1.74, 3.63, 4.4], [5.64, 4.09, 5.49], [8.33, 6.98, 4.56], [3.38, 9.28, 3.31], [4.36, 5.32, 7.55], [8.69, 2.87, 5.64], [8.04, 10.34, 1.76], [0.73, 7.1, 1.2], [3.31, 10.11, 8.22], [7.95, 4.91, 8.97], [3.05, 3.82, 6.43], [5.3, 1.03, 6.98], [9.11, 0.5, 10.09], [6.98, 2.9, 7.38], [9.05, 9.37, 8.18], [0.32, 7.57, 9.11], [4.29, 7.09, 4.73], [9.25, 2.53, 1.1], [3.05, 10.04, 0.65], [2.96, 0.13, 5.68], [9.23, 8.29, 0.47]]}}, "density": {"method": "The volume that VASP's r²SCAN gave after the learned potential's quench.", "known_error": "Against 31 measured amorphous metals it was 3% high on average, and its root-mean-square error in a change was 9%.", "g_per_cm3": 7.53}}